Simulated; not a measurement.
{"formula": "C6H4Cl4GaNSTe", "space_group": "P-1", "property": "effective masses", "method": {"name": "r²SCAN+rVV10 without spin–orbit coupling or phonons, as the bare bands' conductivity masses, averaged over each edge's carriers at 300 K", "program": "The DFT code and BoltzTraP2 26.3.1", "known_error": "We have no test on crystals of molecules or on bands as narrow as its electrons', whose masses depend strongly on the functional, and whose real carriers often hop as small polarons."}, "notes": ["A carrier's mass is the harmonic mean over directions.", "The distance to the next band is the least at one k-point, among the states within 0.1 eV of the edge.", "Values are capped at 50 mₑ. A heavier mass is only rough, and the interpolation's noise can make it far too light.", "Coordinates of k are in the reciprocal axes of the conventional cell.", "The remaining notes are on the crystal's structure and ground state.", "Without spin–orbit coupling, a narrow gap in r²SCAN+rVV10 of a compound of Sb, Te, Hg or Tl can be too wide as well as too narrow."], "caution": "Some of these results are doubtful; see the notes after them.", "structure": {"cell": {"a": 7.654, "b": 9.583, "c": 9.463, "alpha": 116.1, "beta": 97.47, "gamma": 94.62}, "sites": [["N", "2i", 0.0652, 0.1291, 0.1265], ["H", "2i", 0.0211, 0.6, 0.8453], ["H", "2i", 0.0921, 0.6553, 0.389], ["H", "2i", 0.2994, 0.6724, 0.6215], ["H", "2i", 0.3929, 0.4351, 0.6274], ["Ga", "2i", 0.3818, 0.2089, 0.8525], ["C", "2i", 0.0691, 0.4074, 0.2566], ["C", "2i", 0.1226, 0.2674, 0.2536], ["C", "2i", 0.1328, 0.5488, 0.387], ["C", "2i", 0.242, 0.2791, 0.3915], ["C", "2i", 0.2505, 0.5584, 0.5202], ["C", "2i", 0.3037, 0.4264, 0.5241], ["Te", "2i", 0.1431, 0.937, 0.1207], ["S", "2i", 0.3079, 0.1116, 0.386], ["Cl", "2i", 0.1829, 0.3634, 0.873], ["Cl", "2i", 0.25, 0.9688, 0.691], ["Cl", "2i", 0.3938, 0.7338, 0.2454], ["Cl", "2i", 0.4971, 0.2301, 0.0858]], "relaxed_in": "r²SCAN+rVV10", "starting_structure": "a measured one from the Crystallography Open Database"}, "values": {"electron_mass_mₑ": 4.5, "electron_masses_by_direction_mₑ": {"at 7° from [011]": 1.9, "at 7° from the normal to the bc plane": 7.0, "at 3° from [01−1]": "over 50"}, "electron_density_of_states_mass_mₑ": 5.4, "effective_density_of_conduction_states_at_300_K_per_cm3": 3.2e+20, "conduction_bottom_at": "zone-boundary point k = (0, 0.5, 0)", "distance_to_the_next_conduction_band_eV": 0.51, "hole_mass_mₑ": 2.0, "hole_masses_by_direction_mₑ": {"at 7° from [011]": 1.2, "at 7° from the normal to the bc plane": 1.4, "at 2° from [01−1]": "over 50"}, "hole_density_of_states_mass_mₑ": 3.6, "effective_density_of_valence_states_at_300_K_per_cm3": 1.7e+20, "valence_top_at": "zone-boundary point k = (0.5, 0, 0)", "distance_to_the_next_valence_band_eV": 0.44}, "ground_state": {"method": "r²SCAN+rVV10", "program": "dft", "energy_above_hull_meV_per_atom": 239, "magnetic_order": "none"}, "notes_on_the_results": {"notes": ["Electrons, whose edge lies at the zone-boundary point k = (0, 0.5, 0): 1.95 mₑ at 7° from [011], 7.02 at 7° from the normal to the bc plane and 67 at 3° from [01−1], with a harmonic mean of 4.48. Their density-of-states mass, with all bands and valleys, is 5.40 mₑ. At the edge's own wavevector, the next band lies 0.73 eV higher. Among the states within 0.1 eV of the edge, that vertical distance falls to about 0.51 eV.", "Holes, whose edge lies at the zone-boundary point k = (0.5, 0, 0): 1.24 mₑ at 7° from [011], 1.42 at 7° from the normal to the bc plane and 440 at 2° from [01−1], with a harmonic mean of 1.98. Their density-of-states mass, with all bands and valleys, is 3.56 mₑ. At the edge's own wavevector, the next band lies 0.69 eV lower. Among the states within 0.1 eV of the edge, that vertical distance falls to about 0.44 eV.", "HSE06 puts the valence top at zone-boundary point k = (0.5, 0.5, −0.5), so the holes' masses may differ from these."]}, "run_times": {"this_property": ["r²SCAN+rVV10 single point with band energies, 6 runs (36 atoms, 18 k-points): from 5 s (bands at 1 k-point) to 37 s (bands at 50 k-points) on 16 vCPUs, summing to 2.6 min.", "BoltzTraP2, band interpolation and Boltzmann transport (36 atoms, 3 bands, 575 irreducible k-points): 4 s on 4 vCPUs (Intel Xeon).", "Together these used 42 vCPU-minutes."]}}